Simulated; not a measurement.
{"stack_from_the_bottom_up": "Mo(110) | Zr-terminated Zr2Si(110)", "subject": "The electrical resistance and the adhesion of a clean, sharp join of two conductors, as at the floor of a via in a chip's wiring.", "series": ["Sharp joins with Mo(110) (what changes is the other conductor, and with it the match of the lattices)", "Sharp joins with Zr-terminated Zr2Si(110) (what changes is the other conductor, and with it the match of the lattices)"], "method": {"structure": "Plane-wave PAW r²SCAN in our DFT code, at 0 K, with a smooth cutoff centred on 450 eV and no spin–orbit coupling. The slab has 94 atoms and 72 Å², with vacuum beyond it and a dipole correction. Its crystals share one plane lattice, at which each bulk was relaxed along the normal. Each lead's outer planes keep that bulk's spacing, and the upper ones move as one block. The rest was relaxed with 12 k-points in the plane and 0.2 eV of Gaussian smearing, with spin. The candidate forms were ranked without spin, and only the lowest few were tried with it.", "search": "The learned potentials PET-MAD-XS and PET-MAD proposed forms, in 630 relaxations and short anneals. Those varied each crystal's translation and twin, and the number of each lead's atoms at its face (by whole formula units), which come from or go to its bulk. 2 of 2 independent searches ended within 0.01 J/m² of PET-MAD's lowest. r²SCAN relaxed 4 forms, and the lowest that kept both leads' crystals whole is given. The faces, their terminations and orientation, and the repeat were chosen, and not searched. The interfaces were kept sharp, so mixing and reaction weren't tried.", "resistance": "Landauer transmission at zero bias between two semi-infinite perfect crystals, from plane-wave PAW DFT in our DFT code, in r²SCAN, PBEsol and LAK (the meta-GGA of Lebeda, Aschebrock and Kümmel), all on one structure. The junction's potential comes from a slab of 189 atoms, with about 15 Å or more of each crystal, k-points that span 38 Å or more, a Gaussian smearing of 0.1 eV and no search for lower electronic states. Each crystal's potential comes from a bulk run of its own. The plane waves fade out smoothly around 450 eV in r²SCAN, 300 eV in PBEsol and 570 eV in LAK. The conductance per area, G, is averaged over the electrons' energies at 300 K, with the atoms at rest, and is summed over 74 inequivalent k-points in r²SCAN, on a fixed mesh of 18×8. With G₁ and G₂ the perfect crystals' ballistic conductances, the specific resistance is 1/G − (1/G₁ + 1/G₂)/2, a formula that takes the arriving electrons' directions to be randomised. 1 fΩ m² is 10⁻¹⁵ Ω m².", "adhesion": "The work of adhesion parts two materials. A bare lead is left with a perfect, pure face, for which any atoms come from or go to its bulk. Each half keeps the stack's plane lattice, and was shaken and relaxed by r²SCAN, with no search for reconstructions. The energies are single points with 26 k-points and 0.15 eV of smearing, extrapolated to none, each with a search for lower electronic states, which tries other magnetic orders in r²SCAN only. PBEsol and RPBE use r²SCAN's structures, scaled evenly to their own mean volume of the two leads."}, "checks_and_errors": {"resistance": "This method missed its lab check. On sharp joins of 27 pairs of elemental metals, the main method differed from the resistances measured in cold, mostly sputtered multilayers by a factor of 1.8 on average, with 16 too high, and several off by over threefold. A magnet counted by a quarter of the sum of its two spins' resistances. Without the 4 pairs that mix most in those samples the mean factor was 1.6. Where two pairs' measurements differ by over 75%, it ordered them rightly 83% of the time. Through a layer of h-BN it was many orders of magnitude under the one measurement, whose transferred sheet may not have been in clean contact. We found no usable measurement for a conducting liner, a residue or a compound's join. As a second code, SIESTA with TBtrans repeated 88 of our smaller junctions in PBEsol, on the same structures and by the same formula. Of those, 53 had a liner or residue, and 81 were drawn at random. It gave no result on 2 more. It hadn't finished 2 more. Our DFT code's whole resistance differed from SIESTA's by a median 1.9%, and by at most 17%.", "adhesion": "Works of adhesion missed our lab check, on 12 similar pairs, nearly all with Cu. Clean cells at 0 K differed from the measurements, most of which were made hot, by 99% of their size on average (10 too high).", "our_tests_of_these_stacks": "In 12 stacks, longer leads with refined k-points moved the resistance by under 4%, but by 9% through graphene. In eight, denser k-points moved the work by under 1%. Relaxing 4 Å more of each lead moved the work by up to 3%, and the resistance by up to 4% in six joins and by 5, 9 and 21% through three crystalline films. In 12 joins drawn at random, a search of twice the effort from another seed found a form over 0.01 J/m² lower once, by 0.02 J/m². Another orientation can change both values far more. ", "limits": "A real join is often rough, mixed or contaminated. A small repeat has no widely spaced misfit dislocations, and fixes the crystals' orientation and strain."}, "layers_in_r²SCAN": {"lower Mo": {"crystal": "bcc", "surface_cells": 10, "principal_strains_in_the_plane_percent": [1.5, 1.5], "strain_along_the_normal_percent": -1.3}, "upper Zr2Si": {"crystal": "CuAl2 type", "surface_cells": 3, "principal_strains_in_the_plane_percent": [-1.4, -1.5], "strain_along_the_normal_percent": 0.9, "least_angle_between_its_closest_rows_and_those_of_the_crystal_below_deg": 0}, "atoms_added_to_the_lower_and_the_upper_lead's_perfect_face": [-4, 0]}, "resistance": {"by_method": {"r²SCAN": {"specific_resistance_fOhm_m2": 4.12, "conductance_per_fOhm_m2": 0.1597, "perfect_crystal's_ballistic_conductance_per_fOhm_m2": {"lower Mo": 1.12, "upper Zr2Si": 0.294}, "percent_of_channels_reflected": {"lower Mo": 85.8, "upper Zr2Si": 45.7}, "percent_that_must_reflect_for_want_of_a_channel_at_the_same_wavevector_of_this_cell": {"lower Mo": 74.0, "upper Zr2Si": 0.0}, "change_in_the_resistance_on_every_other_k_point_percent": 2.6}, "PBEsol": {"specific_resistance_fOhm_m2": 3.75, "conductance_per_fOhm_m2": 0.1723, "perfect_crystal's_ballistic_conductance_per_fOhm_m2": {"lower Mo": 1.17, "upper Zr2Si": 0.308}, "percent_of_channels_reflected": {"lower Mo": 85.2, "upper Zr2Si": 44.1}, "percent_that_must_reflect_for_want_of_a_channel_at_the_same_wavevector_of_this_cell": {"lower Mo": 73.0, "upper Zr2Si": 0.0}, "change_in_the_resistance_on_every_other_k_point_percent": 1.2}, "LAK": {"specific_resistance_fOhm_m2": 4.55, "conductance_per_fOhm_m2": 0.1474, "perfect_crystal's_ballistic_conductance_per_fOhm_m2": {"lower Mo": 1.08, "upper Zr2Si": 0.282}, "percent_of_channels_reflected": {"lower Mo": 86.3, "upper Zr2Si": 47.8}, "percent_that_must_reflect_for_want_of_a_channel_at_the_same_wavevector_of_this_cell": {"lower Mo": 74.0, "upper Zr2Si": 0.0}, "change_in_the_resistance_on_every_other_k_point_percent": 2.8}}, "range_across_methods_as_percent_of_their_mean": 19.2, "what_it_adds_to_a_via_of_10_by_10_nm_in_r²SCAN_ohm": 41.2, "specific_resistance_if_the_join_scattered_every_electron_at_random_from_r²SCAN's_leads_fOhm_m2": 2.14}, "adhesion": {"lower Mo | upper Zr2Si": {"work_of_adhesion_J_m2": {"r²SCAN": 4.12, "PBEsol": 4.36, "RPBE": 3.59}, "work_functions_of_the_parted_faces_in_r²SCAN_eV": {"lower half": 4.45, "upper half": 2.74}}}, "other_low_forms": [{"r²SCAN_energy_over_the_given_form_J_m2": 0.016, "r²SCAN_specific_resistance_fOhm_m2": 4.16}], "with_copper_for_comparison": {"Cu(111) | Mo(110)": {"specific_resistance_fOhm_m2": {"r²SCAN": 1.46, "PBEsol": 1.39, "LAK": 1.53}, "work_of_adhesion_J_m2": {"r²SCAN": 3.58, "PBEsol": 3.82, "RPBE": 2.85}}, "Cu(111) | Zr-terminated Zr2Si(110)": {"specific_resistance_fOhm_m2": {"r²SCAN": 3.86, "PBEsol": 3.76, "LAK": 3.92}, "work_of_adhesion_J_m2": {"r²SCAN": 2.99, "PBEsol": 3.19, "RPBE": 2.36}}}, "bonds_and_charges_in_r²SCAN": {"lower Mo | upper Zr2Si": {"spacing_of_the_two_first_layers_A": 0.8, "their_ranges_of_heights_A": [0.06, 0.08], "pairs_of_the_two_materials": {"Mo-Si": {"shortest_A": 2.51, "within_3.07_A": {"per_nm2": 16.6, "mean_A": 2.57}}, "Mo-Zr": {"shortest_A": 2.96, "within_3.48_A": {"per_nm2": 38.7, "mean_A": 3.16}}}, "atoms_at_the_interface": {"lower Mo": {"Mo": {"atoms": 6, "mean_hirshfeld_moment_muB": 0.0}}, "upper Zr2Si": {"Zr": {"atoms": 3, "mean_hirshfeld_moment_muB": 0.0}}}}, "the leads' deeper relaxed planes": {"lower Mo": {"Mo": {"atoms": 20, "mean_hirshfeld_moment_muB": 0.0}}, "upper Zr2Si": {"Zr": {"atoms": 12, "mean_hirshfeld_moment_muB": 0.0}, "Si": {"atoms": 6, "mean_hirshfeld_moment_muB": 0.0}}}}, "notes": ["r²SCAN found moments of up to 0.5 μB in the stack and 0.5 μB in the upper half, counting the slab's far faces.", "RPBE found moments of up to 0.3 μB in the stack and 0.3 μB in the upper half, counting the slab's far faces."], "structure": {"about": "The relaxed slab. Its first 20 atoms and its next 21 are perfect crystal, which the lower and the upper lead continue.", "cell_A": [[5.3045, 0.0, 0.0], [-2.4058, 13.6362, 0.0], [0.0, 0.0, 35.0]], "atoms_A": [["Mo", -1.925, 10.909, 8.698], ["Mo", 0.487, 12.273, 8.698], ["Mo", 0.0, 0.0, 8.698], ["Mo", 2.412, 1.364, 8.698], ["Mo", -0.481, 2.727, 8.698], ["Mo", 1.93, 4.091, 8.698], ["Mo", -0.962, 5.454, 8.698], ["Mo", 1.449, 6.818, 8.698], ["Mo", -1.444, 8.182, 8.698], ["Mo", 0.968, 9.545, 8.698], ["Mo", -0.478, 10.227, 6.5], ["Mo", 1.933, 11.591, 6.5], ["Mo", -0.959, 12.954, 6.5], ["Mo", 3.858, 0.682, 6.5], ["Mo", 0.965, 2.045, 6.5], ["Mo", 3.377, 3.409, 6.5], ["Mo", 0.484, 4.773, 6.5], ["Mo", 2.896, 6.136, 6.5], ["Mo", 0.003, 7.5, 6.5], ["Mo", 2.415, 8.864, 6.5], ["Zr", 1.53, 11.363, 22.761], ["Zr", -1.205, 6.818, 22.761], ["Zr", 1.365, 2.272, 22.761], ["Zr", -1.028, 12.916, 24.24], ["Zr", 1.542, 8.371, 24.24], ["Zr", 4.112, 3.825, 24.24], ["Zr", 3.923, 0.719, 24.24], ["Zr", -1.217, 9.81, 24.24], ["Zr", 1.353, 5.265, 24.24], ["Zr", 1.365, 2.272, 25.72], ["Zr", 1.53, 11.363, 25.72], ["Zr", -1.205, 6.818, 25.72], ["Si", 2.733, 4.545, 26.606], ["Si", -0.002, 0.0, 26.606], ["Si", 0.163, 9.09, 26.606], ["Si", 4.018, 2.272, 26.606], ["Si", -1.123, 11.363, 26.606], ["Si", 1.448, 6.818, 26.606], ["Zr", 2.65, 0.0, 27.492], ["Zr", 2.815, 9.09, 27.492], ["Zr", 0.08, 4.545, 27.492], ["Mo", 0.435, 12.256, 13.119], ["Mo", -0.001, 0.0, 13.147], ["Mo", 2.462, 1.379, 13.119], ["Mo", -0.329, 2.753, 13.096], ["Mo", 2.067, 4.051, 13.06], ["Mo", -0.886, 5.501, 13.041], ["Mo", 1.45, 6.818, 13.121], ["Mo", 3.786, 8.135, 13.042], ["Mo", 0.831, 9.585, 13.059], ["Mo", 3.227, 10.883, 13.096], ["Mo", 1.904, 11.609, 10.911], ["Mo", -0.97, 12.952, 10.923], ["Mo", 3.868, 0.684, 10.923], ["Mo", 0.994, 2.027, 10.911], ["Mo", 3.421, 3.404, 10.893], ["Mo", 0.521, 4.784, 10.895], ["Mo", 2.908, 6.119, 10.876], ["Mo", -0.009, 7.517, 10.876], ["Mo", 2.377, 8.852, 10.895], ["Mo", -0.522, 10.232, 10.893], ["Zr", 1.653, 11.383, 15.982], ["Zr", -1.205, 6.817, 15.907], ["Zr", 1.243, 2.252, 15.981], ["Si", -0.001, -0.001, 17.19], ["Si", 0.251, 9.068, 17.162], ["Si", 2.644, 4.566, 17.162], ["Si", -1.061, 11.373, 17.239], ["Si", 1.447, 6.817, 17.112], ["Si", 3.957, 2.262, 17.239], ["Zr", 2.894, 9.078, 17.977], ["Zr", 0.001, 4.556, 17.977], ["Zr", 2.651, -0.001, 18.045], ["Zr", 0.298, 10.634, 19.536], ["Zr", 2.807, 6.099, 19.5], ["Zr", 0.077, 1.558, 19.531], ["Zr", 2.818, 12.077, 19.531], ["Zr", 0.088, 7.536, 19.5], ["Zr", 2.597, 3.001, 19.536], ["Zr", 2.651, -0.001, 21.0], ["Zr", 2.831, 9.084, 20.979], ["Zr", 0.064, 4.55, 20.979], ["Si", 4.012, 2.278, 21.88], ["Si", -1.117, 11.357, 21.88], ["Si", 1.448, 6.818, 21.875], ["Si", -0.002, -0.001, 21.88], ["Si", 0.174, 9.082, 21.878], ["Si", 2.721, 4.553, 21.878], ["Mo", -0.932, 9.972, 15.139], ["Mo", 1.097, 5.121, 15.135], ["Mo", 3.852, 0.722, 15.194], ["Mo", 1.797, 8.514, 15.135], ["Mo", 3.828, 3.663, 15.139], ["Mo", -0.955, 12.913, 15.195]]}, "run_times": ["r²SCAN relaxation of a bulk crystal, in our DFT code (1 atoms): 4 s on 8 vCPUs (AMD EPYC).", "r²SCAN relaxation of a bulk crystal, in our DFT code (6 atoms): 15 s on 16 vCPUs (AMD EPYC).", "r²SCAN relaxation of the bulk crystals on their common plane lattice, in our DFT code (6 atoms): 43 s on 16 vCPUs (AMD EPYC).", "search for the stack's forms with the learned potentials PET-MAD-XS and PET-MAD, 2 runs (94 atoms): 470 to 754 s each on 16 vCPUs (Intel Xeon).", "r²SCAN relaxation of the stack, in our DFT code, 6 runs (94 to 96 atoms): 294 to 1,566 s each on 16 vCPUs (AMD EPYC, Intel Xeon).", "r²SCAN single point of a strained bulk crystal, in our DFT code (1 atoms): 82 s on 16 vCPUs (Intel Xeon).", "r²SCAN single point, in our DFT code, 5 runs (48 to 94 atoms): 534 to 4,478 s each on 16 vCPUs (AMD EPYC, AMD EPYC 9R45, Intel Xeon).", "r²SCAN single point, in our DFT code, 2 runs (94 atoms): 57 s each on one H100.", "r²SCAN relaxation of one of the parted halves, in our DFT code, 3 runs (48 to 50 atoms): 46 to 92 s each on 16 vCPUs (AMD EPYC, AMD EPYC 9R45).", "PBEsol relaxation of a bulk crystal, in our DFT code (1 atoms): 6 s on 8 vCPUs (AMD EPYC).", "PBEsol relaxation of a bulk crystal, in our DFT code (6 atoms): 10 s on 16 vCPUs (AMD EPYC 9R45).", "PBEsol single point, in our DFT code, 2 runs (48 to 50 atoms): 233 to 812 s each on 16 vCPUs (AMD EPYC, Intel Xeon).", "RPBE relaxation of a bulk crystal, in our DFT code (1 atoms): 6 s on 8 vCPUs (AMD EPYC).", "RPBE relaxation of a bulk crystal, in our DFT code (6 atoms): 32 s on 16 vCPUs (Intel Xeon Platinum 8259CL).", "RPBE single point, in our DFT code, 2 runs (48 to 50 atoms): 285 to 600 s each on 16 vCPUs (AMD EPYC, Intel Xeon).", "PBEsol single point, in our DFT code (94 atoms): 29 s on one H100.", "RPBE single point, in our DFT code (94 atoms): 31 s on one H100.", "PBEsol single point of a strained bulk crystal, in our DFT code (1 atoms): 107 s on 16 vCPUs (Intel Xeon).", "RPBE single point of a strained bulk crystal, in our DFT code (1 atoms): 29 s on 16 vCPUs (AMD EPYC).", "r²SCAN transmission in our DFT code, 2 runs (189 atoms): 103 to 111 s each on one H100.", "PBEsol transmission in our DFT code (189 atoms): 79 s on one H100.", "LAK transmission in our DFT code (189 atoms): 124 s on one H100."]}